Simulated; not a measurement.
{"formula": "KLiFe2P2", "space_group": "P4mm", "property": "magnetic ordering temperature, exchange couplings and magnons", "method": {"name": "r²SCAN linear response, with a classical Monte Carlo", "program": "The DFT code and UppASD 6.0.2"}, "notes": ["The spins are turned slightly, with all the electrons free to relax, and the energy is mapped on E = −Σ J e·e over pairs of unit vectors, so a positive J favours parallel spins.", "The model leaves out anisotropy, which can hold a collinear order against a small gain.", "The Curie–Weiss temperature is much rougher than an ordering temperature, and can have the wrong sign where couplings compete.", "A coupling's neighbours are the number of such pairs that an atom of its first site has, on average.", "The remaining notes are on the crystal's structure and ground state.", "In square sheets of Fe in tetrahedra, r²SCAN gives moments that are too large, and often a gap. Real crystals with such sheets are mostly metals, with smaller moments or, as in FeSe and LiFeAs, no magnetic order.", "r²SCAN can give a metal moments that are too large, or that the real one lacks, and can choose the wrong order."], "caution": "Some of these results are doubtful; see the notes after them.", "values": {"neel_temperature_K": null, "mean_field_temperature_K": null, "curie_weiss_temperature_K": -1250, "model_keeps_the_order": false, "magnon_bandwidth_meV": null, "mean_spins_with_what_they_induce_μB": {"Fe": 2.75}, "chief_couplings": [{"pair": "Fe–Fe", "distance_Å": 2.72, "neighbours": 2, "spins": "opposed", "J_meV": -112.6}, {"pair": "Fe–Fe", "distance_Å": 2.72, "neighbours": 2, "spins": "parallel", "J_meV": 30.0}, {"pair": "Fe–Fe", "distance_Å": 3.85, "neighbours": 4, "spins": "opposed", "J_meV": -31.9}, {"pair": "Fe–Fe", "distance_Å": 5.44, "neighbours": 2, "spins": "parallel", "J_meV": -6.3}, {"pair": "Fe–Fe", "distance_Å": 5.44, "neighbours": 2, "spins": "parallel", "J_meV": -0.7}, {"pair": "Fe–Fe", "distance_Å": 6.09, "neighbours": 4, "spins": "opposed", "J_meV": -5.0}, {"pair": "Fe–Fe", "distance_Å": 6.09, "neighbours": 4, "spins": "parallel", "J_meV": 0.2}, {"pair": "Fe–Fe", "distance_Å": 8.61, "neighbours": 16, "spins": "half opposed", "J_meV": {"from": -1.7, "to": 0.6}}]}, "structure": {"cell": {"a": 3.849, "c": 7.702}, "sites": [["K", "1a", 0, 0, 0], ["Li", "1b", 0.5, 0.5, 0.3723], ["Fe", "2c", 0.5, 0, 0.6106], ["P", "1a", 0, 0, 0.4356], ["P", "1b", 0.5, 0.5, 0.7739]], "relaxed_in": "r²SCAN", "starting_structure": "a calculated one from the Open Quantum Materials Database"}, "ground_state": {"method": "r²SCAN", "program": "dft", "energy_above_hull_meV_per_atom": null, "magnetic_order": "antiferromagnetic"}, "notes_on_the_results": {"notes": ["In this calculation it is a metal.", "All of one atom's couplings add up to: Fe +428 meV. In such a sum each counts as positive where it favours this order. The model fades them out between 12 and 24 Å, and each sum is of the faded ones, though the chief couplings are given whole. Pairs that the crystal's symmetry relates have different couplings in this order, which no Heisenberg model on a rigid lattice would give. One cause may be that the order strains the cell, so that the pairs' lengths differ from those listed by up to 0.11 Å. The couplings are therefore averaged for all but the magnons, and then add up to: Fe +115 meV. In the model, parallel spins lie 220 meV per spin above this order, with the structure held.", "Cooling periodic samples in UppASD finds nothing that counts as another order, but minimising the model's energy in our own scripts finds a coplanar state, such as a spiral, 0.06 meV per spin below this order. That gain is 0.1% of that state's energy. In that state the Fe–Fe pairs at 2.72 Å that are opposed in this order have a mean cosine of −0.57, and the Fe–Fe pairs at 2.72 Å that are parallel in this order have a mean cosine of +0.57.", "In a classical Monte Carlo (UppASD) a sample that wasn't shaped for the lower state orders at 167 K, against 445 K in mean field. Since that state isn't the collinear order that was calculated, neither of its temperatures is given as a value. Couplings from small turns may not hold so far from the calculated order, so they suggest only that turning some spins would lower it. In one direction its order has next to no stiffness, since its layers or chains are hardly coupled or since couplings cancel, and a lone layer or chain of such spins never quite orders. So the Monte Carlo's figure is only an estimate: the temperature at which the order spreads across the finite sample that was simulated, or across one of its layers. Whether and where the real crystal orders would depend on its anisotropy and on quantum fluctuations, which are left out.", "The response is on a k-mesh of 540 points, with a smearing of 0.1 eV.", "A metal's distant couplings converge slowly. In our test on 142 metals of up to 16 atoms, by the force theorem, a k-mesh 1.5 times as fine, with the couplings faded out by 36 Å, changed the mean-field temperature by a median 1%. It changed those stiffnesses and magnon speeds that we would give as values by a median 3%, and one in ten by over 14%, and it reversed the order's stability against small turns in 9 of the metals.", "The remaining notes are on the crystal's structure and ground state.", "The energy above the hull isn't given, since it didn't pass our checks.", "In its magnetic order, a distortion strains the crystal by up to 1.6%, which is averaged out in the structure that is given."]}, "run_times": {"this_property": ["r²SCAN single point (12 atoms, 64 k-points, spin-polarised, light settings): 16 s on 4 vCPUs (Intel Xeon).", "r²SCAN single point with exchange couplings (12 atoms, 540 k-points, spin-polarised): 7.4 min on 16 vCPUs (Intel Xeon).", "UppASD, classical Heisenberg Monte Carlo temperature scan with the model's ground state and spin waves (4 spins and 1,996 couplings per cell, supercells of some thousands of spins): 13 min on 2 vCPUs (AMD EPYC).", "Together these used 2.4 vCPU-hours."]}}